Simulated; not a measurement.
{"material": "amorphous SiO₂/largely crystalline HfO₂ with an oxide layer of 75% Sn and 25% Ge", "family": "dipole layers between amorphous silica and largely crystalline hafnia", "design": {"dopant": "Sn", "codopant": "Ge", "share": 25}, "added_cations_1e14_per_cm2": {"Ge": 1.81, "Sn": 5.44}, "method": "Learned potentials made this structure. NEP89 quenched the two films, and PET-MAD relaxed them, and then, with every mass set to 25 u, melted the middle of the stack at 5000 K, held it at 3200 K for 4.5 ps, cooled it to 1400 K in 9 ps and then to 100 K, and relaxed it. r²SCAN at 500 eV (PAW, Γ point, dipole correction) then relaxed it for up to 12 steps, towards 0.12 eV/Å. Atoms tagged 0 stayed where the potentials put them, and those tagged 2 moved as one body. The undoped stacks' and crystalline oxides' values were calculated beforehand in the DFT code, with the same PAW files. A threshold shift is the vacuum step of a blank, which is the same stack with a layer of HfO₂, less this stack's.", "check_against_measurements": "This method missed its check: for six elements, differences between mean shifts were 0.32 V off, where 0.25 was allowed and predicting no change gives 0.44. That supports a large change's direction, and not its size. The other quantities are unchecked. No measured shift was compared for Ge. No measured shift was compared for Sn.", "limits": "There is no silicon channel, gate metal or fixed charge, and the layer was put at the interface by hand. The potentials have no explicit long-range electrostatics. PET-MAD's energies favour large dipoles more than r²SCAN's do, so it probably exaggerates differences between layers. The slab's free faces can set its gap. The melt's height is fixed by an assumed volume for each oxide, which the added thickness mostly repeats.", "note": "This is one small glass. Its step scatters from glass to glass by 0.6 to 1.2 V, depending on the layer, so only the mean of many is a prediction. A state's shares are as the DFT code divides it among the atoms, and another division would give other shares.", "zero_of_the_shifts": "The blank only adds HfO₂ to HfO₂, which should shift nothing, yet its vacuum step lies 0.26 ± 0.05 V from that of the stack with no layer, for an unknown cause. So the zero of these shifts is unsure by about that much, and those from the blank were mostly more negative than the measured ones.", "threshold_shift_of_all_cells_V": {"mean": 0.03, "standard_error": 0.074, "cells": 123, "mean_from_the_stack_with_no_layer": 0.295}, "r2SCAN": {"vacuum_step_hafnia_less_silica_eV": -1.241, "slab_gap_eV": 2.83, "highest_filled_state_shares": {"O": 0.94, "Si": 0.0, "Hf": 0.04, "Sn": 0.01, "Ge": 0.0}, "lowest_empty_state_shares": {"O": 0.6, "Si": 0.03, "Hf": 0.03, "Sn": 0.32, "Ge": 0.02}, "threshold_shift_V": 0.07, "largest_force_left_eV_per_angstrom": 0.072, "dopants": {"Ge": {"effective_coordination_number": 3.96, "oxygen_bond_angstrom": 1.798, "share_of_its_oxygens_on_Si": 0.0, "share_of_its_oxygens_on_Hf": 0.62}, "Sn": {"effective_coordination_number": 4.49, "oxygen_bond_angstrom": 1.987, "share_of_its_oxygens_on_Si": 0.32, "share_of_its_oxygens_on_Hf": 0.52}}, "Si_O_Si_bridges": 43, "oxygens_on_one_Si": 10, "O_O_bonds": 0}, "structure_from_the_learned_potentials": {"cell_angstrom": [10.5, 10.5, 29.0], "elements": "O O O O O Si Si O O O O O O O Si O O Si O O O Si Si Si Si O O Si O O O Si O Si O O O O O O O Si O O O Si O Si O O Si Si O O Si O Si O O Si Si O O O Si O Si O O Si O Si Hf Hf Hf Hf Hf O O O O Hf O O Hf O Hf Hf Hf O O O O Hf O Hf O O O O O O O O O O O O O O O Hf Hf O Hf O Hf O O O Hf O Hf O O O O Hf O Hf O Hf Hf Hf O O O O O O O O O Hf Sn Sn Sn O Sn Ge Sn O O O O O O O Sn Ge O O O O O O O O", "tags": "111011110011111000011110100010110000011011011000010000010010110001100001212121212122212122111222111222212211211212212212111122111111212212212211111111111111111111111111", "positions_angstrom": [[2.676, 6.832, 12.777], [8.68, 6.404, 16.713], [2.306, 4.497, 9.814], [6.349, 4.383, 5.605], [7.083, 8.806, 9.334], [6.134, 5.084, 16.147], [2.692, 2.996, 10.367], [2.228, 7.947, 10.475], [3.03, 7.819, 5.957], [0.044, 4.913, 8.336], [10.287, 0.409, 9.679], [7.789, 2.143, 14.605], [7.608, 7.017, 11.22], [5.867, 4.958, 11.26], [2.206, 9.252, 11.535], [4.617, 9.996, 6.126], [5.6, 1.878, 5.611], [1.66, 4.864, 8.392], [2.139, 3.711, 7.36], [3.749, 3.28, 11.571], [10.209, 6.362, 12.133], [5.373, 3.435, 11.495], [2.468, 8.984, 9.235], [7.954, 4.515, 5.87], [6.098, 6.439, 10.728], [3.749, 8.804, 8.306], [10.024, 2.492, 7.291], [2.183, 3.877, 5.739], [5.868, 2.612, 10.168], [4.959, 3.397, 7.685], [0.835, 9.41, 12.327], [7.293, 3.44, 13.791], [3.728, 3.622, 5.309], [8.817, 10.15, 6.006], [9.662, 0.844, 5.274], [1.021, 2.878, 5.143], [1.15, 9.013, 8.304], [6.392, 10.044, 19.917], [6.198, 6.468, 9.107], [2.187, 6.271, 7.797], [1.268, 2.348, 10.736], [4.03, 7.705, 12.727], [5.723, 0.973, 8.084], [9.557, 8.406, 9.767], [2.495, 10.275, 10.265], [6.803, 7.678, 8.156], [1.872, 5.429, 5.33], [10.202, 9.527, 8.788], [5.679, 7.827, 6.987], [3.492, 9.237, 12.504], [5.149, 3.364, 6.057], [10.038, 2.383, 5.663], [9.385, 9.998, 7.507], [8.171, 4.303, 7.485], [5.798, 0.552, 6.502], [4.757, 7.567, 14.121], [9.48, 3.697, 8.233], [8.848, 3.365, 5.123], [9.546, 1.639, 11.872], [4.233, 8.568, 6.792], [8.142, 8.479, 10.566], [9.359, 2.984, 9.672], [7.244, 10.468, 6.122], [8.555, 5.945, 5.353], [9.135, 7.288, 6.072], [3.485, 2.083, 9.288], [5.031, 2.242, 8.824], [8.223, 7.359, 7.431], [0.26, 7.228, 6.25], [1.817, 6.752, 6.285], [8.934, 8.699, 5.271], [10.243, 1.846, 10.441], [0.98, 1.321, 23.441], [5.1, 4.79, 19.734], [3.574, 3.072, 22.356], [0.124, 8.332, 19.798], [8.822, 6.571, 22.332], [3.865, 3.056, 20.238], [2.458, 4.82, 22.06], [6.002, 6.688, 16.263], [7.703, 4.822, 22.048], [2.656, 10.063, 18.381], [4.945, 3.076, 23.829], [7.387, 10.066, 23.866], [6.239, 1.32, 23.452], [9.105, 10.216, 20.204], [3.575, 6.573, 22.353], [7.979, 3.079, 18.512], [8.82, 10.071, 22.331], [2.131, 3.069, 23.877], [4.003, 1.293, 18.306], [8.232, 9.516, 11.786], [10.095, 0.433, 14.531], [6.24, 4.821, 23.449], [10.189, 3.071, 23.807], [0.984, 4.819, 23.442], [9.245, 3.45, 16.587], [5.796, 9.388, 15.762], [1.129, 10.079, 20.053], [4.984, 1.328, 21.87], [4.985, 8.322, 21.869], [7.388, 6.572, 23.863], [2.13, 6.572, 23.869], [4.115, 8.114, 18.112], [7.704, 8.321, 22.045], [10.232, 1.325, 21.851], [6.384, 3.226, 19.868], [1.443, 1.213, 18.284], [10.232, 8.325, 21.853], [8.247, 10.1, 16.42], [3.017, 6.636, 16.261], [6.241, 8.319, 23.447], [7.331, 8.272, 15.902], [7.388, 3.072, 23.865], [0.983, 8.322, 23.44], [6.871, 8.325, 18.122], [3.573, 10.074, 22.352], [4.944, 10.074, 23.824], [1.006, 3.357, 19.693], [2.129, 10.072, 23.873], [9.062, 1.356, 15.872], [3.828, 6.59, 20.173], [5.359, 1.348, 19.743], [1.079, 6.257, 19.804], [10.19, 6.572, 23.807], [4.944, 6.573, 23.829], [2.356, 3.004, 16.532], [5.296, 8.294, 19.716], [9.3, 8.44, 18.366], [2.597, 6.592, 18.356], [3.641, 4.757, 18.276], [2.66, 2.826, 18.42], [8.821, 3.072, 22.333], [0.018, 1.296, 19.751], [2.456, 1.324, 22.057], [10.232, 4.82, 21.855], [6.832, 1.393, 18.238], [2.459, 8.325, 22.059], [4.982, 4.826, 21.87], [3.884, 9.934, 20.134], [10.188, 10.077, 23.806], [7.703, 1.321, 22.054], [9.126, 6.758, 20.334], [7.933, 10.111, 18.528], [8.616, 6.077, 13.305], [2.904, 4.675, 15.764], [4.169, 8.304, 15.912], [6.675, 4.556, 17.635], [9.723, 10.403, 12.714], [9.922, 5.114, 16.448], [8.072, 6.676, 18.632], [2.894, 9.709, 16.438], [8.05, 7.72, 14.132], [2.175, 4.313, 13.975], [4.822, 4.305, 15.688], [8.302, 4.216, 12.765], [1.034, 5.34, 17.121], [4.991, 7.359, 11.443], [1.172, 5.737, 13.205], [0.053, 4.835, 19.988], [1.555, 8.288, 18.359], [9.297, 1.334, 18.062], [6.376, 6.414, 19.742], [10.148, 5.537, 14.684], [7.15, 4.713, 14.876], [9.02, 2.829, 20.238], [9.244, 4.866, 18.762], [6.002, 2.979, 12.908]]}, "structure_after_r2SCAN": {"cell_angstrom": [10.5, 10.5, 29.0], "elements": "O O O O O Si Si O O O O O O O Si O O Si O O O Si Si Si Si O O Si O O O Si O Si O O O O O O O Si O O O Si O Si O O Si Si O O Si O Si O O Si Si O O O Si O Si O O Si O Si Hf Hf Hf Hf Hf O O O O Hf O O Hf O Hf Hf Hf O O O O Hf O Hf O O O O O O O O O O O O O O O Hf Hf O Hf O Hf O O O Hf O Hf O O O O Hf O Hf O Hf Hf Hf O O O O O O O O O Hf Sn Sn Sn O Sn Ge Sn O O O O O O O Sn Ge O O O O O O O O", "tags": "111011110011111000011110100010110000011011011000010000010010110001100001212121212122212122111222111222212211211212212212111122111111212212212211111111111111111111111111", "positions_angstrom": [[2.778, 6.186, 12.431], [8.836, 5.807, 16.692], [2.321, 4.473, 9.798], [6.349, 4.383, 5.605], [7.063, 8.794, 9.336], [6.238, 4.53, 16.176], [2.715, 2.979, 10.342], [2.19, 7.766, 10.386], [3.03, 7.819, 5.957], [0.044, 4.913, 8.336], [10.336, 0.407, 9.662], [7.797, 1.616, 14.481], [7.665, 6.935, 11.138], [6.012, 4.846, 11.29], [2.163, 8.963, 11.553], [4.617, 9.996, 6.126], [5.6, 1.878, 5.611], [1.66, 4.864, 8.392], [2.139, 3.711, 7.36], [3.784, 3.272, 11.53], [10.325, 5.791, 12.069], [5.416, 3.349, 11.493], [2.462, 8.904, 9.245], [7.954, 4.515, 5.87], [6.177, 6.327, 10.692], [3.749, 8.804, 8.306], [10.024, 2.492, 7.291], [2.183, 3.877, 5.739], [5.877, 2.558, 10.144], [4.959, 3.397, 7.685], [0.743, 9.137, 12.252], [7.318, 2.985, 13.77], [3.728, 3.622, 5.309], [8.817, 10.15, 6.006], [9.662, 0.844, 5.274], [1.021, 2.878, 5.143], [1.15, 9.013, 8.304], [6.681, 9.46, 19.898], [6.224, 6.415, 9.067], [2.187, 6.271, 7.797], [1.292, 2.351, 10.755], [3.988, 7.236, 12.658], [5.723, 0.973, 8.084], [9.549, 8.411, 9.763], [2.544, 10.094, 10.398], [6.803, 7.678, 8.156], [1.872, 5.429, 5.33], [10.202, 9.527, 8.788], [5.679, 7.827, 6.987], [3.321, 8.732, 12.64], [5.149, 3.364, 6.057], [10.038, 2.383, 5.663], [9.385, 9.998, 7.507], [8.171, 4.303, 7.485], [5.798, 0.552, 6.502], [4.66, 6.955, 14.063], [9.48, 3.697, 8.233], [8.848, 3.365, 5.123], [9.627, 1.539, 11.885], [4.233, 8.568, 6.792], [8.127, 8.422, 10.555], [9.385, 2.966, 9.678], [7.244, 10.468, 6.122], [8.555, 5.945, 5.353], [9.135, 7.288, 6.072], [3.475, 2.038, 9.264], [5.023, 2.23, 8.811], [8.223, 7.359, 7.431], [0.26, 7.228, 6.25], [1.817, 6.752, 6.285], [8.934, 8.699, 5.271], [10.276, 1.826, 10.442], [1.284, 0.716, 23.425], [5.369, 4.184, 19.697], [3.879, 2.467, 22.34], [0.37, 7.757, 19.781], [9.127, 5.967, 22.317], [4.153, 2.436, 20.206], [2.762, 4.215, 22.045], [6.123, 6.143, 16.247], [8.007, 4.218, 22.032], [2.912, 9.459, 18.376], [5.249, 2.471, 23.814], [7.692, 9.461, 23.85], [6.544, 0.715, 23.436], [9.391, 9.605, 20.171], [3.88, 5.968, 22.337], [8.205, 2.505, 18.534], [9.125, 9.466, 22.316], [2.436, 2.464, 23.861], [4.268, 0.676, 18.273], [8.194, 9.433, 11.806], [10.206, 0.158, 14.496], [6.544, 4.216, 23.434], [10.494, 2.466, 23.792], [1.288, 4.214, 23.427], [9.322, 2.888, 16.534], [5.966, 8.768, 15.652], [1.4, 9.488, 20.044], [5.289, 0.723, 21.855], [5.289, 7.717, 21.853], [7.693, 5.967, 23.848], [2.434, 5.967, 23.854], [4.368, 7.549, 18.123], [8.008, 7.716, 22.029], [10.536, 0.72, 21.835], [6.66, 2.623, 19.889], [1.701, 0.609, 18.271], [10.537, 7.72, 21.837], [8.41, 9.53, 16.382], [3.189, 6.055, 16.328], [6.545, 7.714, 23.432], [7.509, 7.707, 15.9], [7.692, 2.468, 23.85], [1.288, 7.718, 23.425], [7.116, 7.746, 18.104], [3.877, 9.47, 22.336], [5.248, 9.47, 23.808], [1.27, 2.75, 19.65], [2.433, 9.467, 23.858], [9.051, 0.864, 15.84], [4.121, 5.994, 20.163], [5.609, 0.746, 19.725], [1.321, 5.631, 19.772], [10.495, 5.968, 23.791], [5.248, 5.968, 23.813], [2.595, 2.38, 16.505], [5.573, 7.712, 19.708], [9.553, 7.851, 18.319], [2.874, 6.012, 18.403], [3.848, 4.158, 18.297], [2.926, 2.206, 18.381], [9.125, 2.467, 22.317], [0.285, 0.7, 19.718], [2.761, 0.719, 22.042], [10.536, 4.215, 21.839], [7.069, 0.817, 18.199], [2.763, 7.72, 22.044], [5.287, 4.221, 21.854], [4.175, 9.351, 20.129], [10.492, 9.472, 23.79], [8.008, 0.716, 22.039], [9.391, 6.184, 20.311], [8.199, 9.534, 18.507], [8.776, 5.562, 13.293], [2.986, 4.114, 15.779], [4.345, 7.689, 15.892], [6.782, 3.98, 17.666], [9.742, 10.273, 12.658], [10.064, 4.525, 16.376], [8.337, 6.11, 18.626], [3.096, 9.103, 16.439], [8.189, 7.19, 14.1], [2.286, 3.77, 13.977], [4.92, 3.782, 15.69], [8.334, 3.755, 12.741], [1.187, 4.686, 17.016], [5.025, 7.204, 11.39], [1.313, 5.15, 13.104], [0.3, 4.206, 19.964], [1.809, 7.684, 18.385], [9.524, 0.771, 18.039], [6.65, 5.826, 19.724], [10.282, 4.985, 14.625], [7.275, 4.171, 14.931], [9.314, 2.266, 20.219], [9.476, 4.28, 18.741], [5.975, 2.745, 12.88]]}, "run_times": ["melt and quench of 2 cells with the learned potential PET-MAD, 64 runs (168 atoms): 3,478 to 8,667 s each on 4 vCPUs (AMD EPYC).", "r²SCAN relaxation, 128 runs (168 atoms): 98 to 833 s each on 16 vCPUs (AMD EPYC, Intel Xeon).", "HSE06 single point, 4 runs (168 atoms): 520 to 907 s each on 16 vCPUs (AMD EPYC, Intel Xeon)."]}